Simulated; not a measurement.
{"formula": "LaPdIn", "space_group": "P-62m", "property": "surface energy and work function", "of": {"face": "(0 0 0 1)", "terminations": ["Pd2In3, with La3Pd at 2.07 Å beneath it as cut", "La3Pd, with Pd2In3 at 2.07 Å beneath it as cut"]}, "method": {"name": "r²SCAN on a slab", "program": "dft", "known_error": "In our r²SCAN tests, work functions were 0.2 eV too low on average and up to 0.7 (37 faces of 16 crystals), and five elements' mean surface energies within 21% of measurement; compounds' are untested."}, "notes": ["The surface stress is rough: in our test on one face of a metal, it went from 0.8 to 1.9 N/m with the mesh and the thickness.", "The cut breaks 17.1 La–In (3.37 to 3.49 Å), 11.4 La–Pd (3.13 Å) and 5.7 Pd–In (2.82 Å) bonds per nm², for the two new faces together.", "The slab's two sides differ, so its energy and stress are their means, and any pair of numbers is in the order of the terminations.", "The slab is bare and stoichiometric. A learned potential (PET-OMat) chose its cut and starting positions, from which r²SCAN relaxed it, with its middle held. A reconstruction may have been missed, and no other thickness was tried."], "values": {"mean_surface_energy_J_per_m2": 1.2, "work_function_eV": [4.06, 2.69], "mean_tensile_surface_stress_averaged_over_directions_N_per_m": 0.7, "outer_atoms_move_out_from_slab_middle_A": [{"Pd": -0.2, "In": -0.01}, {"La": -0.15, "Pd": -0.18}]}, "structure": {"cell": {"a": 7.789, "c": 4.147}, "sites": [["La", "3f", 0.4146, 0, 0], ["Pd", "1a", 0, 0, 0], ["Pd", "2d", "1/3", "2/3", 0.5], ["In", "3g", 0.7552, 0, 0.5]], "relaxed_in": "r²SCAN", "starting_structure": "a calculated one from the Open Quantum Materials Database", "slab": {"atoms": 27, "thickness_A": 12.4, "surface_cell": {"a": 7.79, "b": 7.79, "gamma": 120.0}}}, "ground_state": {"method": "r²SCAN", "program": "dft", "energy_above_hull_meV_per_atom": 0, "magnetic_order": "none"}, "run_times": {"this_property": ["The learned potential PET-OMat, first guess at the structure, which DFT may not use (9 atoms): 13 s on 4 vCPUs (AMD EPYC).", "The learned potential PET-OMat, screening and relaxations of candidate slabs, 3 runs (at most 112 atoms): from 17 s (1 face) to 1.9 min (10 faces) on 16 vCPUs, summing to 2.9 min.", "r²SCAN relaxation in a fixed cell, 4 runs (cell with vacuum): from 37 s (18 atoms, 45 k-points, 5 steps) to 7.2 min (72 atoms, 15 k-points, 5 steps) on 16 vCPUs (AMD EPYC), summing to 10 min.", "r²SCAN single point, 5 runs: from 28 s (27 atoms, 49 k-points, cell with vacuum) to 8.0 min (72 atoms, 28 k-points, cell with vacuum) on 16 vCPUs (AMD EPYC), summing to 14 min.", "r²SCAN single point, 3 runs (9 atoms): from 33 s (784 k-points) to 2.6 min (1,127 k-points) on 4 vCPUs (AMD EPYC), summing to 4.7 min.", "Together these used 7.6 vCPU-hours.", "These runs were for 4 cuts of its faces together."]}}